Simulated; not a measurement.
{"reaction": "SbH2F → SbH2 + F", "what": "Loss of F from fluorodihydridoantimony as a radical, in the gas", "about": "Each species is calculated as one uncharged molecule in vacuum, in its lowest form found, whatever its form in a real solid, liquid or vapour. Molecules are chosen to fill series, and some have never been made.", "series": ["Loss of F from MH2F as a radical, in the gas", "Loss of X from SbH2X as a radical, in the gas", "Loss of F from SbFZ2 as a radical, in the gas"], "method": {"program": "The DFT code, in Gaussian basis sets, with all electrons and scalar relativity (X2C).", "structures": "Shapes, conformers and spins were searched with the learned potential OrbMol-v2. The lowest few of each spin were then relaxed in PBE0-D3(BJ), which also gave the harmonic vibrations. That used x2c-TZVPPall on C and H, and the energies' basis on other atoms.", "energies": "Single points on those structures, each with a search for lower electronic states, in x2c-TZVPPall (quadruple zeta from K on) with added diffuse functions, and with no counterpoise correction. Open shells are unrestricted, and so is a singlet where that lowers it. Each species has the spin that is lowest in ωB97M-V, which is the main method. ωB97M(2) is a double hybrid.", "CCSD(T)": "On restricted Hartree–Fock orbitals, in x2c-TZVPPall, plus MP2's change on going to x2c-QZVPPall with added diffuse functions. Hf to Hg instead have cc-pwCVTZ-PP and cc-pwCVQZ-PP, with core potentials. The valence is correlated, with any shells just under it, and the rest is frozen. It isn't extrapolated to a complete basis.", "thermal_terms": "An ideal gas at 1 bar, of rigid rotors with PBE0-D3(BJ)'s unscaled harmonic vibrations. The entropy of modes under about 100 cm⁻¹ is damped by Grimme's formula. Only one conformer counts, so entropies and free energies of floppy molecules are rough. All the methods share these terms, and the spin–orbit shift.", "charges_and_bond_orders": "Intrinsic charges and spin populations come from the DFT code's own form of intrinsic atomic orbitals, and bond orders are Wiberg–Mayer indices in similar orbitals.", "spin_orbit_coupling": "Its shift is that of self-consistent two-component PBE0, in a triple-zeta basis with spin–orbit core potentials on heavy atoms. A light degenerate radical has its first-order lowering instead, and a free F, Cl or Br atom has its hydride's shift plus that lowering (an atom's from the DFT code's built-in PBE atom)."}, "check_against_measurements": "On 36 measured main-group bond enthalpies (nearly all to H, halogens or alkyls, and none of them to Ga or In), ωB97M-V is off by a mean of 10 kJ/mol (3.1%), and passes the marks that were set beforehand. Its changes between like molecules are 18% off, and 40 of the 40 clear ones have the right sign. The other methods' mean errors are PBE0-D3(BJ) 4.7% on 39, r²SCAN-D4 5.4% on 39, ωB97M(2) 3.3%, CCSD(T) 3.3% on 38. Cases that the two ωB97M functionals were probably fitted to don't count for those.", "check_of_the_search": "Of 139 random reactions that were searched again, with 2.5 times the effort and other random starts, 0 of 263 species and 2 of 32 saddles came out over 4 kJ/mol lower. The largest fall in a barrier was 41 kJ/mol (13%). The reaction enthalpies moved by a mean of 0.1 kJ/mol (0.04%). That leaves out 1 whose repeat hadn't ended.", "products_less_reactants": {"enthalpy_at_298_K_kJ_per_mol": {"ωB97M-V": 422.2, "PBE0-D3(BJ)": 412.4, "r²SCAN-D4": 421.3, "ωB97M(2)": 422.9, "CCSD(T)": 416.7}, "agreement": "The 5 values agree on its sign. They span 11 kJ/mol, or 2% of ωB97M-V's.", "its_parts_kJ_per_mol": {"ωB97M-V electronic energy": 430.8, "spin–orbit shift": -2.6, "PBE0-D3(BJ) zero-point energy": -11.4, "heating to 298 K": 5.4}, "PBE0-D3(BJ)_entropy_at_298_K_J_per_mol_K": 126, "ωB97M-V_Gibbs_energy_at_1_bar_kJ_per_mol": {"298 K": 384, "500 K": 359, "700 K": 332}, "D3(BJ)_dispersion's_part_of_PBE0's_value_kJ_per_mol": 1.6}, "the_broken_bond_in_PBE0-D3(BJ)": {"ligand": "F", "distances_Å": {"Sb–F": 1.921}, "bond_order": 0.62, "relaxed_force_constant_N_per_m": 359, "ligand's_intrinsic_charge_e": -0.6, "ligand's_Bader_charge_e": -0.72, "electronic_energy_to_part_the_unrelaxed_fragments_kJ_per_mol": 420, "their_relaxation_afterwards_kJ_per_mol": {"the rest": 0, "the ligand": 0}}, "ceilings_on_the_rate": {"method": "A rough ceiling, as no path was searched: the equilibrium constant, times the rate at which the two products would rejoin if every collision of hard spheres 5 Å across did so, and at most kT/h. A barrier to rejoining, a change of spin or the need to line up makes the real rate lower, perhaps by powers of ten. It's the forward rate alone, in the high-pressure limit, so a small molecule at a reactor's pressure can be far slower, and a surface far faster. The rates aren't checked against measurements, and an error of 10 kJ/mol changes one 8-fold at 300 °C. The methods share their entropies, whose error can be tenfold too, and isn't in the spread.", "200 °C": {"log10_of_the_rate_per_s": {"ωB97M-V": -30.0, "PBE0-D3(BJ)": -28.9, "r²SCAN-D4": -29.9, "ωB97M(2)": -30.1, "CCSD(T)": -29.4}, "spread_across_methods_in_powers_of_ten": 1.2, "in_ωB97M-V": {"set_by": "the products' parting", "ΔH_kJ_per_mol": 423, "log10_of_the_prefactor_of_exp(−ΔH/RT)_per_s": 16.7}}, "300 °C": {"log10_of_the_rate_per_s": {"ωB97M-V": -21.9, "PBE0-D3(BJ)": -21.0, "r²SCAN-D4": -21.8, "ωB97M(2)": -21.9, "CCSD(T)": -21.4}, "spread_across_methods_in_powers_of_ten": 1.0, "in_ωB97M-V": {"set_by": "the products' parting", "ΔH_kJ_per_mol": 424, "log10_of_the_prefactor_of_exp(−ΔH/RT)_per_s": 16.7}}, "400 °C": {"log10_of_the_rate_per_s": {"ωB97M-V": -16.2, "PBE0-D3(BJ)": -15.4, "r²SCAN-D4": -16.1, "ωB97M(2)": -16.2, "CCSD(T)": -15.7}, "spread_across_methods_in_powers_of_ten": 0.8, "in_ωB97M-V": {"set_by": "the products' parting", "ΔH_kJ_per_mol": 424, "log10_of_the_prefactor_of_exp(−ΔH/RT)_per_s": 16.7}}}, "species": [{"species": "SbH2F", "name": "fluorodihydridoantimony", "formula": "H2FSb", "spin": "singlet", "starts_relaxed": {"by the learned potential": 16, "by DFT, until clearly higher": 3}, "in_PBE0-D3(BJ)": {"bonds_to_the_centre": [{"ligand": "H", "count": 2, "distances_Å": {"Sb–H": 1.716}, "bond_order": 0.96, "relaxed_force_constant_N_per_m": 222, "ligand's_intrinsic_charge_e": -0.11}, {"ligand": "F", "count": 1, "distances_Å": {"Sb–F": 1.921}, "bond_order": 0.62, "relaxed_force_constant_N_per_m": 359, "ligand's_intrinsic_charge_e": -0.6}], "angles_degrees": {"F–Sb–H": [94], "H–Sb–H": [90]}, "centre's_charge_e": {"intrinsic": 0.82, "Bader": 1.39}, "dipole_moment_D": 2.45, "highest_filled_level_eV": -7.88, "orbital_gap_eV": 6.17, "zero_point_energy_kJ_per_mol": 39.8, "entropy_at_298_K_J_per_mol_K": 267, "strongest_harmonic_infrared_bands_[cm⁻¹,km/mol]": [[607, 98], [642, 6], [672, 15], [841, 40], [1945, 372]], "atoms_Å": "Sb 0.000 0.000 0.000; H 1.490 -0.748 -0.408; H 0.818 1.471 0.338; F 0.039 -0.600 1.824"}}, {"species": "SbH2", "name": "antimony dihydride", "formula": "H2Sb", "spin": "doublet", "⟨S²⟩_in_ωB97M-V": 0.754, "starts_relaxed": {"by the learned potential": 8, "by DFT, until clearly higher": 3}, "in_PBE0-D3(BJ)": {"bonds_to_the_centre": [{"ligand": "H", "count": 2, "distances_Å": {"Sb–H": 1.712}, "bond_order": 0.99, "relaxed_force_constant_N_per_m": 225, "ligand's_intrinsic_charge_e": -0.09}], "angles_degrees": {"H–Sb–H": [90]}, "centre's_charge_e": {"intrinsic": 0.17, "Bader": 0.66}, "centre's_intrinsic_spin_population": 1.05, "dipole_moment_D": 0.24, "highest_filled_level_eV": -6.38, "orbital_gap_eV": 3.27, "zero_point_energy_kJ_per_mol": 28.4, "entropy_at_298_K_J_per_mol_K": 235, "strongest_harmonic_infrared_bands_[cm⁻¹,km/mol]": [[839, 34], [1955, 329]], "atoms_Å": "Sb 0.000 0.000 0.000; H -0.379 -0.362 1.630; H 1.387 -0.999 0.090"}}, {"species": "F", "name": "fluorine atom", "formula": "F", "smiles": "[F]", "spin": "doublet", "⟨S²⟩_in_ωB97M-V": 0.752}], "run_times": ["search over shapes, conformers and spins, with the learned potential OrbMol-v2, 2 runs (3 to 4 atoms): 14 to 17 s each on 4 vCPUs (AMD EPYC, Intel Xeon).", "PBE0-D3(BJ) relaxations and vibrations, in the DFT code, 3 runs (1 to 4 atoms): 4 to 65 s each on 4 vCPUs (AMD EPYC).", "single points in four functionals, with PBE0's charges and bond orders, in the DFT code, 3 runs (1 to 4 atoms): 3 to 30 s each on 4 vCPUs (AMD EPYC).", "PBE0 single points without and with spin–orbit coupling, in the DFT code, 3 runs (2 to 4 atoms): 3 to 6 s each on 4 vCPUs (AMD EPYC).", "CCSD(T) in a triple-zeta basis, and MP2 in a quadruple-zeta one, in the DFT code, 3 runs (1 to 4 atoms): 4 to 9 s each on 4 vCPUs (AMD EPYC).", "PBE0-D3(BJ) single points of the two unrelaxed fragments, in the DFT code (3 atoms): 7 s on 4 vCPUs (AMD EPYC)."]}